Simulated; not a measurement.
{"formula": "K3Ca2PuO6", "space_group": "C2/m", "property": "refractive index and optical absorption", "method": {"name": "r²SCAN by independent particles, moved to HSE06's gap, without excitons, local fields, phonons or spin–orbit coupling", "program": "dft", "known_error": "We have no test on magnets, and in our tests on 54 other crystals with direct gaps over 1.2 eV, it missed the refractive index measured below the gap by 3% on average."}, "notes": ["Spin–orbit coupling, which is left out, splits a partly filled f shell, and may change the gap and this spectrum markedly.", "The onsets share the error of HSE06's gap. We have no test on such magnets, and in our tests on four magnetic dioxides of actinides HSE06 missed the measured gap by 0.3 eV on average.", "The remaining notes are on the crystal's structure and ground state.", "A partly filled 5f shell has several states in r²SCAN, and a calculation can end in one that is up to 0.1 eV per atom above the lowest, with another gap and another ranking of the magnetic orders.", "r²SCAN puts the filled 5f levels of plutonium too high and the empty ones too low, so the real gap may be much wider than r²SCAN's, as it was by 1.5 to 2 eV in our tests of three dioxides.", "r²SCAN can choose the wrong magnetic order, or give one to a crystal that really has none."], "caution": "Some of these results are doubtful; see the notes after them.", "structure": {"cell": {"a": 5.999, "b": 10.383, "c": 6.472, "beta": 108}, "sites": [["K", "2a", 0, 0, 0], ["K", "4g", 0, 0.3277, 0], ["Ca", "4h", 0, 0.1665, 0.5], ["Pu", "2d", 0, 0.5, 0.5], ["O", "4i", 0.259, 0, 0.6895], ["O", "8j", 0.2158, 0.3473, 0.689]], "relaxed_in": "r²SCAN", "starting_structure": "a calculated one from the Alexandria database"}, "values": {"refractive_index_at_long_wavelengths": 1.81, "electronic_permittivity": 3.28, "refractive_index_at_589_nm": 1.84, "refractive_index_at_589_nm_by_polarisation": {"perpendicular to the ab plane": 1.8, "at 9° from b": 1.86, "at 10° from a": 1.87}, "birefringence_at_long_wavelengths": 0.06, "birefringence_at_589_nm": 0.067, "abbe_number": 35, "onset_of_direct_absorption_at_1_per_μm_eV": 3.96, "onset_above_band_gap_eV": 0.77, "onset_of_direct_absorption_at_10_per_μm_eV": 5.31, "direct_absorption_at_589_nm_per_μm": 0, "efficiency_of_an_ideal_solar_cell_0.5_μm_thick_by_direct_absorption_percent": 0.4}, "ground_state": {"method": "r²SCAN", "program": "dft", "energy_above_hull_meV_per_atom": 0, "magnetic_order": "antiferromagnetic"}, "notes_on_the_results": {"notes": ["Every transition is moved up by 1.80 eV, which makes the least direct gap 3.19 eV, as in HSE06. That is also its band gap.", "The transition across r²SCAN's least direct gap is forbidden or nearly so: its Kane energy 2|p|²/m is under 0.01 eV. No transition at that point up to 3.0 eV higher has a mean Kane energy of 1 eV.", "Direct absorption that is under 1 per μm, but can still matter in a thick piece, begins at the least direct gap of 3.19 eV.", "Some polarisation reaches 1 per μm at 3.65 eV, but from 3.70 to 3.92 eV none does, and only at 4.73 eV do they all. The first polarisation lies at 21° from a and the last at 22° from b, 58° apart. In between, the strongest absorption falls back to 0.04 per μm, at 3.80 eV.", "Up to 10 eV, the mean ε₂, smoothed by 0.1 eV, has peaks of 1.1 at 5.4 eV, 4.8 at 6.9 eV and 3.2 at 8.0 eV.", "Sunlight (AM1.5G) offers 1.1 mA/cm² above the band gap of 3.19 eV, of which a film 500 nm thick on a mirror, with no reflection at its front, absorbs 0.2. With only the radiative loss of a perfect absorber with that gap, a film's efficiency would be 0.4%. That is as uncertain as the absorption near the edge.", "The shift exceeds the gap that it corrects, so the strength of the absorption near the edge is uncertain. Where that absorption is strong, the index is uncertain too, even at long wavelengths. In a magnet one shift for all transitions is crude, and those within an ion's own shell, which colour many such crystals, are missing. With Pu, spin–orbit coupling could lower the edge by anything from almost nothing to about 1.2 eV, and no value from this spectrum is corrected for that. If p, d or f levels of Pu form a band edge, spin–orbit coupling mixes them, which can brighten a weak or forbidden transition, though not one that parity forbids, and can shrink the spread between polarisations. r²SCAN misplaces the f levels of Pu, so the transitions from or to them are unreliable.", "A weaker band lies below the main absorption, and the onset at 1 per μm may be either's.", "The remaining notes are on the crystal's structure and ground state.", "The ground state's moments on plutonium are the spins alone, without the orbital moments that spin–orbit coupling brings. The real moments on plutonium, and their order, may be quite different, or they may vanish."]}, "run_times": {"this_property": ["HSE06 single point with band energies, 2 runs (24 atoms, 24 k-points, bands at 5 k-points, spin-polarised): 38 to 67 min each on 16 vCPUs (Intel Xeon).", "PBEsol+U single point, 2 runs (24 atoms, 8 k-points, spin-polarised): 21 s to 1.7 min each on 4 vCPUs (Intel Xeon).", "PBEsol+U single point (24 atoms, 8 k-points, spin-polarised): 29 s on 16 vCPUs (AMD EPYC).", "PBEsol+U search for the lowest filling of the orbitals (24 atoms, 8 k-points, spin-polarised, light settings): 6.4 min on 4 vCPUs (Intel Xeon).", "r²SCAN single point with independent-particle optics, 2 runs (24 atoms, 120 k-points, spin-polarised): 5.1 min (1 k-point for the optics, 76 empty bands) and 34 min (123 empty bands, k·p interpolation between the k-points) on 32 vCPUs.", "r²SCAN single point with independent-particle optics, with its SCF unconverged (24 atoms, 120 k-points, 1 k-point for the optics, 76 empty bands, spin-polarised): 8.5 min on 16 vCPUs (Intel Xeon).", "Together these used 52 vCPU-hours."]}}